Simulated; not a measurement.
{"formula": "La2Zn3Al", "space_group": "Imm2", "property": "plasma frequency and Fermi velocity", "method": {"name": "r²SCAN", "program": "The DFT code and BoltzTraP2 26.3.1", "known_error": "In our tests on 28 metals, its plasma frequencies missed the measured ones by 13% in the median and were mostly too high, most of all in the magnets Fe and FeSn, at 1.7 and 2.6 times the measured."}, "notes": ["BoltzTraP2 interpolated the bands from 278 irreducible k-points. The sums over the Fermi surface are at 300 K, without spin–orbit coupling. The plasma frequency is Drude's, unscreened. All electrons are taken to have one mean free path λ, which isn't calculated. Correlations that make electrons heavier are left out.", "These are the figures of the magnetic order that is given, and can change much with that order."], "caution": "The crystal's structure or ground state is in some doubt; see the notes after the results.", "structure": {"cell": {"a": 4.333, "b": 4.353, "c": 15.392}, "sites": [["La", "2a", 0, 0, 0], ["La", "2b", 0, 0.5, 0.2509], ["Zn", "2a", 0, 0, 0.4179], ["Zn", "2a", 0, 0, 0.5836], ["Zn", "2b", 0, 0.5, 0.8341], ["Al", "2b", 0, 0.5, 0.6663]], "relaxed_in": "r²SCAN", "starting_structure": "a calculated one from the Alexandria database"}, "values": {"plasma_frequency_eV": 3.42, "rms_fermi_velocity_1e5_m_per_s": 3.65, "resistivity_times_mean_free_path_1e-16_ohm_m2": 16.3, "lowest_plasma_frequency_eV": 3.24, "highest_plasma_frequency_eV": 3.65, "resistivity_times_mean_free_path_along_best_axis_1e-16_ohm_m2": 14.3, "resistivity_times_mean_free_path_along_worst_axis_1e-16_ohm_m2": 18.7, "spin_polarisation_of_current_percent": 15}, "ground_state": {"method": "r²SCAN", "program": "dft", "energy_above_hull_meV_per_atom": 57, "magnetic_order": "ferromagnetic", "kind_of_order_is_decided_in_this_method": false}, "notes_on_the_results": {"notes": ["The plasma frequency is 3.65 eV along a, 3.37 along c and 3.24 along b, with a root mean square of 3.42.", "The resistivity times λ is 14.3 × 10⁻¹⁶ Ω m² along a, 16.4 along b and 18.7 along c, with a harmonic mean of 16.3.", "The mean plasma frequency is 2.59 eV for the majority spin and 2.23 eV for the minority spin, which add in squares. In these sums the two spins have 0.50 and 0.31 states per eV and atom, with root-mean-square velocities of 3.53 and 3.84 × 10⁵ m/s. With one relaxation time, the current's spin polarisation is 15%, in favour of the majority spin.", "The remaining notes are on the crystal's structure and ground state.", "Another structure of this formula, one from our own calculations in space group Cm, lies 54 meV per atom below the crystal.", "The magnetic order is undecided, since a rougher run with opposed spins, which are slight within the atomic spheres, ended near or below parallel spins and wasn't followed up. DFT often gives a metal weak moments that the real one lacks, so this one's may not be real."]}, "run_times": {"this_property": ["r²SCAN single point with band energies, 3 runs (6 atoms, 576 k-points, spin-polarised): from 23 s (bands at 320 k-points) to 34 s (bands at 98 k-points) on 16 vCPUs, summing to 88 s.", "BoltzTraP2, band interpolation and Boltzmann transport, 2 runs (6 atoms, 14 bands): 7 s (98 irreducible k-points) and 7 s (278 irreducible k-points) on 4 vCPUs (Intel Xeon).", "Together these used 24 vCPU-minutes."]}}